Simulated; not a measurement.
{"formula": "ZrNiSi", "space_group": "Pnma", "property": "plasma frequency and Fermi velocity", "method": {"name": "r²SCAN", "program": "The DFT code and BoltzTraP2 26.3.1", "known_error": "In our tests on 28 metals, its plasma frequencies missed the measured ones by 13% in the median and were mostly too high, most of all in the magnets Fe and FeSn, at 1.7 and 2.6 times the measured."}, "notes": ["BoltzTraP2 interpolated the bands from 1316 irreducible k-points. The sums over the Fermi surface are at 300 K, without spin–orbit coupling. The plasma frequency is Drude's, unscreened. All electrons are taken to have one mean free path λ, which isn't calculated. Correlations that make electrons heavier are left out."], "caution": "Some of these results are doubtful; see the notes after them.", "structure": {"cell": {"a": 6.467, "b": 3.799, "c": 7.252}, "sites": [["Zr", "4c", 0.0152, 0.25, 0.187], ["Ni", "4c", 0.1396, 0.25, 0.5613], ["Si", "4c", 0.2747, 0.25, 0.8885]], "relaxed_in": "r²SCAN", "starting_structure": "a calculated one from the Materials Project"}, "values": {"plasma_frequency_eV": 1.19, "rms_fermi_velocity_1e5_m_per_s": 2.44, "resistivity_times_mean_free_path_1e-16_ohm_m2": 93.9, "lowest_plasma_frequency_eV": 1.03, "highest_plasma_frequency_eV": 1.31, "resistivity_times_mean_free_path_along_best_axis_1e-16_ohm_m2": 76.4, "resistivity_times_mean_free_path_along_worst_axis_1e-16_ohm_m2": 127}, "ground_state": {"method": "r²SCAN", "program": "dft", "energy_above_hull_meV_per_atom": 0, "magnetic_order": "none"}, "notes_on_the_results": {"notes": ["The plasma frequency is 1.31 eV along b, 1.22 along c and 1.03 along a, with a root mean square of 1.19.", "The resistivity times λ is 76.4 × 10⁻¹⁶ Ω m² along b, 91.2 along c and 127 along a, with a harmonic mean of 93.9.", "In this method it has few carriers, whose number rests on a slight overlap of the bands, so these figures are only rough.", "The remaining notes are on the crystal's structure and ground state.", "Learned potentials relaxed some other structures of this formula and put them higher, and DFT didn't calculate them, so one may still be lower."]}, "run_times": {"this_property": ["r²SCAN single point with band energies, 8 runs (12 atoms, 270 k-points): from 13 s (bands at 88 k-points) to 44 s (bands at 658 k-points) on 16 vCPUs, summing to 2.8 min.", "BoltzTraP2, band interpolation and Boltzmann transport, 4 runs (12 atoms, 8 bands): from 3 s (88 irreducible k-points) to 9 s (1,316 irreducible k-points) on 4 vCPUs (Intel Xeon), summing to 19 s.", "Together these used 47 vCPU-minutes."]}}